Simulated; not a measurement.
{"formula": "La3Mg4Sn4", "space_group": "Immm", "property": "Bader charges", "method": {"name": "r²SCAN, with Bader's analysis of the density", "program": "our DFT code", "known_error": "In our tests on over 100 crystals, our DFT code's and VASP's mean charges of an element differed by 0.01 e in the median, and by about 0.3 e at most, in perchlorates, where our DFT code's match a calculation with all the electrons."}, "notes": ["Sites are numbered by element in the order of the structure's list, and are given only where an element's atoms differ by 0.05 e or more.", "A Bader charge is not an oxidation state: in a salt it's usually smaller, and in an alloy it also counts how the atoms share the space.", "Our own script averages the atoms' charges, and gives any maximum of the density on a bond between two like atoms of a non-metal or metalloid to those atoms.", "Electrons between the atoms, as in an electride, count as an atom's unless the density has a maximum there.", "The values leave out spin–orbit coupling."], "caution": "The crystal's structure or ground state is in some doubt; see the notes after the results.", "values": {"mean_charges_e": {"La": 1.34, "Mg": 1.43, "Sn": -2.44}, "charges_of_unlike_sites_e": {"La1": 1.46, "La2": 1.28, "Sn1": -2.07, "Sn2": -2.81}, "mean_basin_volumes_Å3": {"La": 26.1, "Mg": 8.4, "Sn": 48.3}}, "structure": {"cell": {"a": 4.603, "b": 8.508, "c": 15.575}, "sites": [["La", "2a", 0, 0, 0], ["La", "4j", 0.5, 0, 0.3899], ["Mg", "8l", 0, 0.31, 0.3243], ["Sn", "4h", 0, 0.2183, 0.5], ["Sn", "4i", 0, 0, 0.2278]], "relaxed_in": "r²SCAN", "starting_structure": "a calculated one from the Alexandria database"}, "ground_state": {"method": "r²SCAN", "program": "our DFT code", "energy_above_hull_meV_per_atom": 37, "magnetic_order": "ferromagnetic"}, "notes_on_the_results": {"notes": ["The remaining notes are on the crystal's structure and ground state.", "DFT often gives a metal weak moments that the real one lacks, so this one's may not be real."]}, "run_times": {"this_property": ["Our DFT code, r²SCAN single point with Bader charges (11 atoms, 288 k-points, spin-polarised): 49 s on 16 vCPUs (AMD EPYC)."]}}